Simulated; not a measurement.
{"formula": "Sr2PdO3", "space_group": "Immm", "property": "thermal expansion", "method": {"name": "harmonic phonons by finite displacements in r²SCAN", "program": "Our DFT code for the forces and phonopy 4.13 for the interpolation, with our own scripts for the force constants and sums", "known_error": "In our tests of r²SCAN, 11 of 136 crystals with a measured structure had an imaginary mode, and in 7 crystals whose lowest mode was at 20i to 73i cm⁻¹, VASP's lay within 9 cm⁻¹ of it."}, "caution": "Some of these results are doubtful; see the notes after them.", "structure": {"cell": {"a": 3.533, "b": 4, "c": 12.797}, "sites": [["Sr", "4i", 0, 0, 0.353], ["Pd", "2a", 0, 0, 0], ["O", "2d", 0.5, 0, 0.5], ["O", "4i", 0, 0, 0.1602]], "relaxed_in": "r²SCAN", "starting_structure": "a measured one from the Crystallography Open Database"}, "values": {"mean_linear_expansion_at_300_K_1e-6_per_K": null}, "ground_state": {"method": "r²SCAN", "program": "our DFT code", "energy_above_hull_meV_per_atom": 0, "magnetic_order": "none"}, "notes_on_the_results": {"notes": ["No expansion was calculated, since the quasi-harmonic approximation needs every phonon to be real.", "There are imaginary modes at 5 of the 12 wavevectors that were calculated. The lowest calculated mode is 89i cm⁻¹ at Γ. It has 52% of its kinetic energy on O, 36% on Pd and 11% on Sr, and moves the atoms mostly along a. O moves furthest. So the crystal would distort at 0 K, unless zero-point motion prevents it. Heat can make such a structure stable, which harmonic phonons can't show.", "The remaining notes are on the crystal's structure and ground state.", "In our tests on compounds of Rh, Ir, Pd, Pt or Au with oxygen or a halogen, so narrow a gap in r²SCAN was typically 45 to 65% narrower than HSE06's, which may itself be too wide."]}, "run_times": {"this_property": ["Our DFT code, r²SCAN single point, 9 runs (6 atoms, 576 k-points): 12 to 51 s each on 4 vCPUs (AMD EPYC), summing to 4.6 min.", "Our DFT code, r²SCAN single point, 57 runs: from 13 s (12 atoms, 288 k-points) to 62 s (24 atoms, 144 k-points) on 16 vCPUs, summing to 27 min.", "Our DFT code, r²SCAN DFPT permittivity and Born charges with their ground state (6 atoms, 243 k-points, further k-points of its own for the field's response): 22 s on 16 vCPUs (AMD EPYC).", "phonopy, phonon spectrum and thermal properties from given force constants (6 atoms): 2 s on 4 vCPUs (Intel Xeon).", "phonopy, phonon density of states from given force constants (6 atoms): 2 s on 4 vCPUs (Intel Xeon).", "Together these used 7.5 vCPU-hours."]}}